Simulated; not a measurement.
{"formula": "CsSeO2F", "space_group": "P2_1/m", "property": "electric field gradients and quadrupole couplings", "method": {"name": "r²SCAN+rVV10", "program": "dft", "known_error": "In our tests on 74 crystals, 83 quadrupole couplings of various elements lay typically 10% from the measured ones, and within 25% four times in five, though small ones can be far off."}, "notes": ["The gradients are for atoms at rest. Vzz is the tensor's principal value of largest size. A coupling is the size of eQVzz/h, for the isotope's tabulated quadrupole moment Q (Stone, IAEA, INDC(NDS)-0833, 2021).", "The remaining notes are on the crystal's structure and ground state.", "The gap in r²SCAN+rVV10 is typically 20 to 30% too narrow, by our tests."], "caution": "Some of these results are doubtful; see the notes after them.", "values": {"sites": {"Cs": {"Vzz_1e21_V_per_m2": -2.87, "asymmetry": 0.38, "isotope": "133Cs", "quadrupole_coupling_size_MHz": 0.238, "highest_NQR_line_MHz": 0.05}, "Se": {"Vzz_1e21_V_per_m2": -39.5, "asymmetry": 0.85}, "O": {"Vzz_1e21_V_per_m2": 12.2, "asymmetry": 0.47, "Vzz_axis": "towards a neighbouring Se", "isotope": "17O", "quadrupole_coupling_size_MHz": 7.57, "highest_NQR_line_MHz": 2.18}, "F": {"Vzz_1e21_V_per_m2": 16.3, "asymmetry": 0.0}}}, "structure": {"cell": {"a": 4.773, "b": 6.403, "c": 7.66, "beta": 111.13}, "sites": [["Cs", "2e", 0.1532, 0.25, 0.323], ["Se", "2e", 0.4401, 0.25, 0.8654], ["O", "4f", 0.3811, 0.0434, 0.7301], ["F", "2e", 0.0675, 0.25, 0.8995]], "relaxed_in": "r²SCAN+rVV10", "starting_structure": "a calculated one, made by putting other elements into a structure from the Materials Project or the Crystallography Open Database and relaxing it with the learned potential PET-OMat"}, "ground_state": {"method": "r²SCAN+rVV10", "program": "dft", "energy_above_hull_meV_per_atom": 31, "magnetic_order": "none"}, "notes_on_the_results": {"notes": ["By Löwdin's projections, O's p orbital along the axis of Vzz holds 1.40 electrons, and the two across it 1.74 each on average. These counts move charge from anions to cations, so they compare only between sites with like neighbours, and to about 0.03 electron. In our tests such counts followed large changes of a gradient, but not always those of about 10%.", "Where the asymmetry is near 1, Vzz's sign and axis say little.", "The remaining notes are on the crystal's structure and ground state.", "The crystal lies 31 meV per atom above another structure of this formula, one from our own calculations in space group Cm."]}, "run_times": {"this_property": ["r²SCAN+rVV10 single point with electric field gradients (10 atoms, 180 k-points): 10 s on 16 vCPUs (Intel Xeon).", "r²SCAN+rVV10 single point (10 atoms, 180 k-points): 11 s on 16 vCPUs (Intel Xeon).", "Together these used 5.6 vCPU-minutes."]}}